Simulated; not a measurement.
{"material": "amorphous Sn₆₃Ge₂₇Zn₁₀ oxide", "nominal_atomic_percent": {"Ge": 9.31, "O": 65.52, "Sn": 21.72, "Zn": 3.45}, "how_its_cells_were_made": "The learned potential PET-MAD-S 1.6 cooled 6 melts of about 100 atoms (starting temperature 3300 to 3800 K) at 73 to 84 K/ps, with its pressure corrected to DFT's, to 45% of their starting temperature, and then to 300 K in a few ps. VASP, in r²SCAN+rVV10 without spin, then relaxed each glass's atoms and volume at 0 K. Springs kept the hot anions from pairing. So fast a quench leaves more disorder than a real glass has, and the composition may really crystallise or unmix.", "cell": "Number 4 of 6. One cell's values scatter about the glass's.", "atoms_in_the_cell": {"Ge": 9, "O": 64, "Sn": 21, "Zn": 4}, "structure": {"method": "A learned potential's quench, last relaxed in r²SCAN+rVV10 by our DFT code.", "cubic_cell_side_angstrom": 10.602, "positions_angstrom": {"Ge": [[7.32, 3.09, 6.23], [4.95, 9.28, 0.59], [4.73, 4.47, 9.34], [2.91, 1.9, 4.36], [6.02, 9.74, 3.88], [2.39, 0.31, 0.01], [1.12, 7.97, 9.12], [7.48, 7.39, 2.66], [10.5, 3.96, 0.37]], "O": [[3.72, 4.88, 0.1], [6.8, 7.33, 6.58], [10.28, 8.75, 8.36], [9.72, 8.89, 5.79], [4.38, 9.28, 2.28], [2.77, 0.16, 4.46], [10.56, 6.51, 3.0], [9.52, 9.79, 0.46], [5.03, 5.77, 8.26], [0.42, 3.94, 9.3], [1.89, 9.09, 6.48], [2.21, 2.04, 10.18], [8.05, 9.07, 2.76], [6.32, 7.02, 1.36], [2.79, 7.81, 4.23], [8.12, 1.19, 9.99], [10.35, 2.31, 0.95], [0.22, 0.9, 8.11], [8.84, 4.53, 0.31], [7.21, 7.84, 9.16], [5.12, 10.36, 5.3], [9.0, 6.26, 8.78], [1.17, 4.59, 1.39], [1.74, 9.56, 9.68], [7.46, 10.03, 4.99], [1.88, 6.81, 8.07], [0.06, 0.92, 4.73], [5.8, 2.09, 6.86], [6.22, 0.52, 2.8], [4.14, 0.16, 10.53], [4.44, 8.05, 10.05], [3.07, 0.92, 7.85], [8.76, 7.08, 1.34], [1.83, 0.2, 1.65], [6.59, 9.72, 0.38], [1.97, 2.5, 3.0], [2.53, 2.62, 5.91], [3.42, 3.74, 8.11], [4.03, 5.67, 5.57], [6.35, 4.9, 10.44], [1.38, 5.69, 5.03], [4.48, 2.68, 4.42], [3.4, 5.09, 2.67], [1.97, 7.83, 1.73], [8.35, 1.63, 6.64], [5.36, 10.07, 7.91], [4.16, 8.06, 6.8], [0.43, 3.46, 6.92], [5.99, 7.91, 3.84], [9.04, 0.81, 2.79], [10.12, 3.64, 3.91], [8.73, 4.24, 5.97], [8.12, 9.82, 7.8], [5.48, 2.82, 9.48], [0.39, 7.11, 10.42], [6.15, 4.47, 6.19], [0.28, 9.25, 3.1], [7.27, 2.43, 1.44], [8.0, 3.63, 8.31], [5.99, 4.91, 3.3], [4.54, 2.57, 1.71], [9.91, 6.36, 6.49], [7.28, 2.53, 4.51], [8.03, 6.41, 4.09]], "Sn": [[10.59, 2.03, 2.88], [10.49, 8.12, 1.45], [9.33, 9.95, 4.18], [5.43, 7.73, 8.3], [6.06, 6.13, 5.02], [1.69, 2.47, 8.16], [8.67, 7.81, 7.32], [9.86, 5.51, 4.63], [2.9, 3.55, 1.37], [4.26, 3.72, 6.25], [6.03, 2.81, 3.04], [3.63, 10.03, 6.6], [9.43, 10.51, 9.18], [7.76, 0.36, 1.33], [2.48, 7.04, 6.15], [1.94, 6.27, 3.11], [2.43, 9.38, 2.98], [6.81, 0.29, 6.67], [9.68, 4.67, 7.81], [7.75, 6.36, 10.38], [7.4, 3.12, 10.15]], "Zn": [[9.94, 2.45, 5.69], [0.34, 10.13, 6.68], [4.76, 1.17, 8.88], [5.04, 5.62, 1.66]]}}, "density": {"method": "The volume that VASP's r²SCAN+rVV10 gave after the learned potential's quench.", "known_error": "It was 4% from the measured density (root mean square) in 45 oxide glasses and dense films.", "g_per_cm3": 6.18}, "thermal_conductivity": {"method": "Calculated by the harmonic theory of Allen and Feldman, in r²SCAN+rVV10 without spin, by our plane-wave PAW DFT code. That relaxed the cell's atoms again at its volume, to 0.003 eV/Å, and found its force constants by perturbation theory, at 500 eV and Γ. They were interpolated to 4×4×4 wavevectors, with the long-ranged forces of the Born charges. A mode's diffusivity sums its couplings to the others by the heat flux, and we gave that sum's delta function a Gaussian's standard deviation of 1.1 meV, which is four spacings of the lower half of the modes. The modes have Bose–Einstein statistics, and the structure is frozen at every temperature. Anharmonicity, the long free paths of sound waves, any electrons' heat and a film's interfaces are left out.", "known_error": "It usually reads low, and it failed its check on films. For about 55 bulk oxide glasses at room temperature, it gave a median 0.8 of the measured value, and 0.65 to 1.1 for eight in ten. About a quarter of those were measured as diffusivities, which we multiplied by our own heat capacities. For 19 oxide and nitride films the median was 0.8 too, but that range was 0.5 to 1.6, and it predicted the changes between one laboratory's films no better than assuming none. In–Zn and In–Ga–Zn oxides read 0.45 to 0.75, and no oxide of Hf or Zr could be checked. Other temperatures are nearly unchecked, and the cold values can be much lower still, as Si₃N₄'s was at 100 K.", "cautions": ["Some of these results are doubtful; see the notes after them."], "at_300_k_w_per_m_k": 0.815, "along_x_y_and_z_at_300_k_w_per_m_k": [0.8, 0.775, 0.869], "by_temperature_w_per_m_k": {"100 K": 0.447, "150 K": 0.596, "200 K": 0.697, "250 K": 0.766, "300 K": 0.815, "400 K": 0.875, "500 K": 0.908, "600 K": 0.928}, "notes_on_the_results": {"cautions": ["In this cell, some interpolated modes away from Γ are imaginary, and are left out."]}}, "dielectric_response": {"method": "Perturbation theory in r²SCAN+rVV10 by our DFT code, on a shifted 2×2×2 mesh, with the ions' part from the harmonic modes at Γ. One soft mode can dominate that part in a cell.", "known_error": "These weren't themselves checked against measurements. In 356 oxide cells both constants were a median 2% above those of a method in VASP, whose static constant erred by about 25% against measured oxides. That one was 1.6 to 1.8 times too high for five of nine films with much La or Zr, and only 0.4 to 0.6 of the four highest measured constants, those of Nb₂O₅, SrTa₂O₆, LaLuO₃ and a bismuth borate.", "electronic_dielectric_constant": 4.15, "static_dielectric_constant": 17.2, "mean_born_charges_e": {"Ge": 3.64, "O": -2.03, "Sn": 4.19, "Zn": 2.21}}, "run_times": ["r²SCAN+rVV10 relaxation, perturbation theory with a field and Allen–Feldman sums in our DFT code (98 atoms): 628 s on 16 vCPUs (AMD EPYC)."]}